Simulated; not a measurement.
{"formula": "CuInO2", "space_group": "R-3m", "property": "the electronic and static permittivities, Born charges and optical vibrations at Γ", "method": {"name": "the dielectric response, starting from the crystal as relaxed in revPBE", "program": "our DFT code", "run_in": "revPBE", "as_run": ["Our DFT code calculated the response to a field and the vibrations at Γ by perturbation theory in revPBE, for the relaxed crystal."], "by_quantity": ["birefringence: revPBE, of the electrons alone, at long wavelengths; in size", "refractive index: revPBE, of the electrons alone, at long wavelengths"], "in_general": "Perturbation theory gives the electronic permittivity and, except in most magnets, the Born charges. Where it can't take the ground state's functional, another stands in. Harmonic vibrations give the ions' part. Against measurements, r²SCAN's electronic permittivity was typically 5% off (HSE06's 2%), at worst 31% high or 66% low, and the top frequency 3%. Across 120 crystals, r²SCAN's static permittivity was typically 4% off below 20, and 21% above. Our DFT code gives the electrons' response and force constants. A repeat uses VASP. Our own scripts take slopes where runs give only forces or Berry phases, impose symmetry and sum rules, find the modes, and apply Gonze and Lee's formulas.", "caveats": ["In our tests r²SCAN's ε∞ was 7% above measurement in GaAs, but 29% in Cu₂O, whose band edge has d states."]}, "notes": ["Our DFT code calculated the response to a field and the vibrations at Γ by perturbation theory in revPBE, for the relaxed crystal."], "caution": "Some of these results are doubtful; see the notes after them.", "structure": {"cell": {"a": 3.385, "c": 17.591}, "sites": [["Cu", "3a", 0, 0, 0], ["In", "3b", 0, 0, 0.5], ["O", "6c", 0, 0, 0.1058]], "relaxed_in": "revPBE", "starting_structure": "a measured one from the Crystallography Open Database"}, "values": {"electronic_permittivity": 5.57, "static_permittivity": 9.5, "refractive_index": 2.361, "birefringence": 0.169, "lowest_optical_vibration_at_Γ_in_cm⁻¹": 119, "highest_vibration_at_Γ_without_the_longitudinal_shift_in_cm⁻¹": 609, "highest_vibration_at_Γ_with_the_longitudinal_shift_in_cm⁻¹": 646}, "notes_on_the_results": {"notes": ["Electronic permittivity ε∞, with the ions held: 5.83 in the plane of a and b and 5.05 along c, with a mean of 5.57. Well below the gap and above the vibrations, the mean gives a refractive index of 2.361, and the birefringence is 0.169, with the lower index for a field along c. In revPBE, whose gaps are usually too narrow, the least direct gap is only 0.54 eV, so the index and the figures that follow from it may be too large. In our tests r²SCAN's ε∞ was 7% above measurement in GaAs, but 29% in Cu₂O, whose band edge has d states.", "Born charges in e, as means over directions: Cu +0.62 (principal values +0.15, +0.15 and +1.55), In +3.26 (principal values +2.66, +3.56 and +3.56), O −1.94.", "Static permittivity, with the ions free and the cell held: 10.5 in the plane of a and b and 7.44 along c, with a mean of 9.45. Of the 3.88 that the ions add to the mean, 2.58 comes from the vibration at 340 cm⁻¹ (kinetic energy 84% O and 14% In), 0.53 from that at 561 cm⁻¹ (77% O and 22% Cu) and 0.51 from that at 119 cm⁻¹ (67% Cu and 32% In). The polar vibrations' mean frequency, weighted by what each adds and taken over inverse squares, is 247 cm⁻¹.", "Optical vibrations at Γ, without the longitudinal shift, in cm⁻¹: 119* (×2), 251*, 314 (×2), 340* (×2), 561*, 609. Those marked * are infrared-active. The lowest one's kinetic energy is 67% Cu and 32% In, and the highest one's 100% O. With the field that a long polar wave brings, the highest frequency in any direction is 646 cm⁻¹, and that vibration's kinetic energy is 81% O and 16% Cu."], "on_the_method": {"caveats": ["In revPBE, whose gaps are usually too narrow, the least direct gap is only 0.54 eV, so the index and the figures that follow from it may be too large."]}}, "run_times": {"this_calculation": ["Our DFT code, revPBE DFPT Γ-point phonons, permittivity and Born charges with their ground state (4 atoms, 784 k-points, 784-point k-mesh for the field's response in a reduced basis): 70 s on 16 vCPUs (AMD EPYC)."]}}